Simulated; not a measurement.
{"formula": "La3ZnSi", "space_group": "P-1", "property": "magnetic moments under pressure", "method": {"name": "r²SCAN, from cells of slightly less and more volume with the shape and atoms relaxed, at 0 K", "program": "dft", "known_error": "In our tests of r²SCAN on three strongly magnetic metals, the net moment's fall with pressure was within 12% of the measured one in two of them, but three times too small in YFe₂, and in 29 crystals whose d ln m/d ln V was 1 or more, another meta-GGA found no magnetic order in half, and typically differed by a factor of two in the rest."}, "caution": "The crystal's structure or ground state is in some doubt; see the notes after the results.", "values": {"log_moment_slope_with_log_volume": 6.0, "hydrostatic_bulk_modulus_GPa": 32.3}, "structure": {"cell": {"a": 4.233, "b": 7.878, "c": 9.065, "alpha": 86.43, "beta": 87.71, "gamma": 77.39}, "sites": [["La", "2i", 0.0329, 0.4123, 0.1644], ["La", "2i", 0.23, 0.021, 0.8258], ["La", "2i", 0.3418, 0.6928, 0.4182], ["Zn", "2i", 0.2409, 0.0839, 0.4304], ["Si", "2i", 0.3946, 0.7169, 0.0716]], "relaxed_in": "r²SCAN", "starting_structure": "a calculated one from the Alexandria database"}, "ground_state": {"method": "r²SCAN", "program": "dft", "energy_above_hull_meV_per_atom": 76, "magnetic_order": "ferromagnetic", "kind_of_order_is_decided_in_this_method": false}, "notes_on_the_results": {"notes": ["With 2% less and more volume (steps of 0.02 in ln V), and the shape and atoms relaxed, in the same magnetic order, the pressure changes by +0.63 and −0.66 GPa, which is a bulk modulus of 32.3 GPa. Each 1% of volume changes a by 0.27%, b by 0.83% and c by 0.01%, and the angles too.", "The integral of the spin density's size, which is 0.23 μB per atom, changes by −12.79% when squeezed and by +11.20% when stretched, so d ln m/d ln V is 6.00. The net moment changes by −0.115 and +0.092 μB per formula unit.", "The remaining notes are on the crystal's structure and ground state.", "The magnetic order is undecided, since a rougher run with opposed spins, which are slight within the atomic spheres, ended near or below parallel spins and wasn't followed up. DFT often gives a metal weak moments that the real one lacks, so this one's may not be real."]}, "run_times": {"this_property": ["r²SCAN relaxation in a fixed cell, 11 runs (10 atoms, 320 k-points, spin-polarised): from 2.7 min (4 steps) to 8.4 min (5 steps) on 16 vCPUs, summing to 65 min."]}}